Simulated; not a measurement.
{"formula": "NiRhO2", "space_group": "Pmmm", "property": "electric field gradients and quadrupole couplings", "method": {"name": "r²SCAN+U (U = 2.4 eV on Ni)", "program": "our DFT code", "known_error": "In our tests on 74 crystals, none a known magnet or with a U, 83 quadrupole couplings lay typically 10% from the measured ones, but small ones can be far off, and in four salts with nearly degenerate d orbitals Fe's Mössbauer splittings were mostly 1.6 to 3 times too large."}, "notes": ["The gradients are for atoms at rest. Vzz is the tensor's principal value of largest size. A coupling is the size of eQVzz/h, for the isotope's tabulated quadrupole moment Q (Stone, IAEA, INDC(NDS)-0833, 2021).", "The gradient at Ni is less sure than the known error says. In our repeats of gradients over 0.3 × 10²¹ V/m² that passed our other checks, our DFT code's and VASP's sizes differed by over a quarter at 17 of 48 sites of Ni and 12 of 44 of Ir, against 4% of all others."], "caution": "Some of these results are doubtful; see the notes after them.", "structure": {"cell": {"a": 2.708, "b": 3.086, "c": 5.158}, "sites": [["Ni", "1a", 0, 0, 0], ["Rh", "1h", 0.5, 0.5, 0.5], ["O", "2s", 0.5, 0, 0.2461]], "relaxed_in": "r²SCAN+U (U = 2.4 eV on Ni)", "starting_structure": "a calculated one from the Alexandria database"}, "values": {"sites": {"Ni": {"Vzz_1e21_V_per_m2": -19.2, "asymmetry": 0.03, "isotope": "61Ni", "quadrupole_coupling_size_MHz": 75.1, "highest_NQR_line_MHz": 37.5}, "Rh": {"Vzz_1e21_V_per_m2": 9.38, "asymmetry": 0.41}, "O": {"Vzz_1e21_V_per_m2": -1.77, "asymmetry": 0.43, "Vzz_axis": "along a", "isotope": "17O", "quadrupole_coupling_size_MHz": 1.1, "highest_NQR_line_MHz": 0.318}}}, "ground_state": {"method": "r²SCAN+U", "program": "our DFT code", "energy_above_hull_meV_per_atom": 176, "magnetic_order": "none"}, "notes_on_the_results": {"notes": ["By Löwdin's projections, O's p orbital along the axis of Vzz holds 1.69 electrons, and the two across it 1.65 each on average. These counts move charge from anions to cations, so they compare only between sites with like neighbours, and to about 0.03 electron. In our tests an imbalance of under 0.2 electron followed the gradient poorly.", "At Ni and Rh, a coarser mesh of k-points may change the gradient by up to a quarter, or by 0.04 × 10²¹ V/m² where it is small.", "The remaining notes are on the crystal's structure and ground state.", "Another structure of this formula, one from Alexandria in space group R-3m, lies 42 meV per atom below the crystal.", "The crystal comes out as a metal with its U, which suits insulators: a U favours moments, and an order of charges or orbitals that would open a gap can be missed."]}, "run_times": {"this_property": ["Our DFT code, r²SCAN+U single point with electric field gradients, 2 runs (4 atoms): 24 s (22,620 k-points) and 34 s (8,778 k-points) on 16 vCPUs.", "Our DFT code, r²SCAN+U single point (4 atoms, 4,992 k-points): 60 s on 4 vCPUs (AMD EPYC).", "Together these used 19 vCPU-minutes."]}}